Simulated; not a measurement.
{"formula": "RhPS4", "space_group": "P-1", "property": "Bader charges", "method": {"name": "r²SCAN+rVV10, with Bader's analysis of the density", "program": "our DFT code", "known_error": "In our tests on over 100 crystals, our DFT code's and VASP's mean charges of an element differed by 0.01 e in the median, and by about 0.3 e at most, in perchlorates, where our DFT code's match a calculation with all the electrons."}, "notes": ["Sites are numbered by element in the order of the structure's list, and are given only where an element's atoms differ by 0.05 e or more.", "A Bader charge is not an oxidation state: in a salt it's usually smaller, and in an alloy it also counts how the atoms share the space.", "Our own script averages the atoms' charges, and gives any maximum of the density on a bond between two like atoms of a non-metal or metalloid to those atoms.", "The remaining notes are on the crystal's structure and ground state.", "The gap in r²SCAN+rVV10 is typically 20 to 30% too narrow, by our tests."], "values": {"mean_charges_e": {"Rh": 0.61, "P": 1.6, "S": -0.55}, "charges_of_unlike_sites_e": {"S1": -0.64, "S2": -0.47, "S3": -0.65, "S4": -0.46}, "mean_basin_volumes_Å3": {"Rh": 14.9, "P": 10.6, "S": 25.8}}, "structure": {"cell": {"a": 5.853, "b": 6.547, "c": 6.853, "alpha": 94.74, "beta": 100.21, "gamma": 89.03}, "sites": [["Rh", "2i", 0.2281, 0.3879, 0.3859], ["P", "2i", 0.2944, 0.7308, 0.7339], ["S", "2i", 0.0581, 0.7283, 0.912], ["S", "2i", 0.0698, 0.7214, 0.457], ["S", "2i", 0.4329, 0.0853, 0.2534], ["S", "2i", 0.4613, 0.4455, 0.711]], "relaxed_in": "r²SCAN+rVV10", "starting_structure": "a calculated one from the Open Quantum Materials Database"}, "ground_state": {"method": "r²SCAN+rVV10", "program": "our DFT code", "energy_above_hull_meV_per_atom": 81, "magnetic_order": "none"}, "notes_on_the_results": {"notes": ["The remaining notes are on the crystal's structure and ground state.", "The crystal lies 81 meV per atom above another structure of this formula, one from our own calculations in space group C2/m."]}, "run_times": {"this_property": ["Our DFT code, r²SCAN+rVV10 single point with Bader charges (12 atoms, 160 k-points): 13 s on 16 vCPUs (AMD EPYC)."]}}